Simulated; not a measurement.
{"material": "amorphous SiO₂/largely crystalline HfO₂ with an oxide layer of 75% La and 25% Lu", "family": "dipole layers between amorphous silica and largely crystalline hafnia", "design": {"dopant": "Lu", "codopant": "La", "share": 75}, "added_cations_1e14_per_cm2": {"La": 5.44, "Lu": 1.81}, "method": "Learned potentials made this structure. NEP89 quenched the two films, and PET-MAD relaxed them, and then, with every mass set to 25 u, melted the middle of the stack at 5000 K, held it at 3200 K for 4.5 ps, cooled it to 1400 K in 9 ps and then to 100 K, and relaxed it. r²SCAN at 500 eV (PAW, Γ point, dipole correction) then relaxed it for up to 12 steps, towards 0.12 eV/Å. Atoms tagged 0 stayed where the potentials put them, and those tagged 2 moved as one body. The undoped stacks' and crystalline oxides' values were calculated beforehand in the DFT code, with the same PAW files. A threshold shift is the vacuum step of a blank, which is the same stack with a layer of HfO₂, less this stack's.", "check_against_measurements": "This method missed its check: for six elements, differences between mean shifts were 0.32 V off, where 0.25 was allowed and predicting no change gives 0.44. That supports a large change's direction, and not its size. The other quantities are unchecked. No measured shift was compared for Lu.", "limits": "There is no silicon channel, gate metal or fixed charge, and the layer was put at the interface by hand. The potentials have no explicit long-range electrostatics. PET-MAD's energies favour large dipoles more than r²SCAN's do, so it probably exaggerates differences between layers. The slab's free faces can set its gap. The melt's height is fixed by an assumed volume for each oxide, which the added thickness mostly repeats.", "note": "This is one small glass. Its step scatters from glass to glass by 0.6 to 1.2 V, depending on the layer, so only the mean of many is a prediction. A state's shares are as the DFT code divides it among the atoms, and another division would give other shares.", "zero_of_the_shifts": "The blank only adds HfO₂ to HfO₂, which should shift nothing, yet its vacuum step lies 0.26 ± 0.05 V from that of the stack with no layer, for an unknown cause. So the zero of these shifts is unsure by about that much, and those from the blank were mostly more negative than the measured ones.", "threshold_shift_of_all_cells_V": {"mean": -0.518, "standard_error": 0.065, "cells": 128, "mean_from_the_stack_with_no_layer": -0.254}, "r2SCAN": {"vacuum_step_hafnia_less_silica_eV": 0.248, "slab_gap_eV": 3.529, "highest_filled_state_shares": {"Si": 0.0, "O": 0.95, "Hf": 0.04, "La": 0.01, "Lu": 0.0}, "lowest_empty_state_shares": {"Si": 0.2, "O": 0.65, "Hf": 0.01, "La": 0.12, "Lu": 0.01}, "threshold_shift_V": -1.621, "largest_force_left_eV_per_angstrom": 0.116, "dopants": {"La": {"effective_coordination_number": 5.5, "oxygen_bond_angstrom": 2.423, "share_of_its_oxygens_on_Si": 0.46, "share_of_its_oxygens_on_Hf": 0.62}, "Lu": {"effective_coordination_number": 4.86, "oxygen_bond_angstrom": 2.146, "share_of_its_oxygens_on_Si": 0.33, "share_of_its_oxygens_on_Hf": 0.44}}, "Si_O_Si_bridges": 42, "oxygens_on_one_Si": 12, "O_O_bonds": 0}, "structure_from_the_learned_potentials": {"cell_angstrom": [10.5, 10.5, 29.0], "elements": "Si Si Si O Si O Si O O O O Si Si Si Si O O Si O Si Si O O Si O Si O O Si O O Si O Si O Si Si O Si Si Si O O O O O O O O Si O O O O Si O O O O O O O O O O O O O O O O O O Hf Hf O O O O O O O O O Hf O O O O O O O O Hf O O O Hf O Hf O O Hf O Hf Hf Hf O O O Hf O O Hf Hf O O Hf O O Hf Hf O O O Hf Hf O O Hf Hf O Hf O O O O Hf Hf O O Hf O O O La O O O La O La O O O La O La Lu La Lu O O O", "tags": "10111100011101110101110110100110100001000111000001010100100100000101011121111211211122212221211122121122112222222211222211212111121121211212122111111111111111111111", "positions_angstrom": [[3.016, 7.148, 11.039], [4.583, 10.281, 5.976], [5.719, 6.13, 10.908], [2.19, 1.144, 14.282], [8.645, 6.629, 11.932], [8.468, 3.985, 9.92], [7.96, 3.932, 8.362], [3.571, 0.845, 5.219], [2.392, 4.998, 7.481], [1.987, 3.978, 13.295], [5.912, 6.886, 9.511], [8.598, 4.436, 16.133], [2.43, 1.911, 5.736], [4.973, 8.303, 15.121], [4.645, 3.134, 10.402], [2.82, 0.438, 9.559], [4.439, 0.126, 7.579], [1.993, 4.372, 11.728], [9.932, 1.533, 7.235], [9.576, 3.885, 11.112], [9.63, 0.852, 11.124], [2.534, 8.734, 11.112], [4.771, 2.489, 8.757], [1.697, 9.931, 10.24], [5.549, 4.51, 10.655], [3.667, 1.329, 8.381], [4.49, 6.883, 11.669], [2.744, 3.464, 5.307], [8.448, 7.494, 6.533], [8.857, 7.528, 13.224], [3.801, 9.392, 15.458], [3.612, 7.319, 6.264], [3.145, 3.7, 10.786], [7.721, 10.218, 5.795], [0.664, 5.128, 5.615], [2.115, 6.365, 8.312], [6.062, 6.389, 8.002], [9.358, 2.389, 11.754], [2.249, 4.91, 5.856], [8.604, 1.15, 8.088], [9.87, 1.815, 5.631], [1.262, 8.414, 15.255], [0.738, 0.431, 11.125], [9.269, 7.301, 10.54], [9.361, 3.34, 5.294], [0.924, 1.578, 5.166], [7.606, 2.42, 7.904], [9.434, 7.773, 7.811], [8.337, 8.736, 5.493], [10.186, 7.666, 9.227], [4.711, 6.505, 7.142], [5.14, 2.068, 11.495], [7.852, 10.403, 7.408], [8.798, 10.362, 12.01], [9.651, 4.77, 6.037], [9.295, 4.494, 7.61], [0.678, 6.399, 9.03], [6.132, 10.405, 5.45], [3.072, 6.178, 5.207], [9.193, 5.076, 12.152], [4.128, 8.732, 5.677], [7.008, 7.414, 7.227], [8.808, 6.131, 5.703], [6.715, 4.896, 7.992], [2.352, 7.602, 7.273], [3.152, 6.582, 9.538], [8.712, 0.802, 5.052], [0.617, 9.019, 9.402], [2.51, 1.845, 7.363], [9.061, 0.903, 9.605], [7.033, 6.344, 11.795], [0.658, 4.032, 10.85], [8.597, 1.663, 23.875], [7.761, 6.789, 19.926], [0.41, 1.424, 18.084], [4.571, 8.726, 20.278], [6.062, 8.208, 16.367], [8.567, 3.414, 21.92], [3.974, 9.967, 18.082], [4.27, 6.864, 14.897], [0.913, 8.649, 23.948], [7.245, 8.802, 19.842], [5.933, 6.842, 18.901], [2.917, 4.83, 15.869], [4.722, 5.151, 22.405], [8.601, 8.655, 23.884], [8.564, 10.402, 21.928], [2.203, 2.565, 17.017], [5.842, 3.404, 22.108], [3.352, 1.656, 23.887], [8.57, 6.913, 21.919], [7.252, 4.742, 19.811], [0.597, 6.907, 22.119], [2.416, 3.561, 18.752], [4.495, 3.688, 18.24], [9.811, 5.368, 20.294], [3.353, 8.646, 23.875], [7.311, 6.904, 23.501], [4.652, 1.564, 20.29], [9.977, 5.159, 22.406], [0.392, 3.446, 18.678], [9.32, 0.159, 18.163], [7.306, 3.409, 23.501], [3.318, 6.885, 21.927], [0.434, 7.058, 19.407], [8.143, 0.176, 19.734], [9.977, 8.654, 22.418], [3.312, 10.408, 21.93], [3.313, 3.395, 21.921], [3.351, 5.142, 23.881], [9.978, 1.657, 22.413], [0.91, 1.657, 23.943], [0.908, 5.157, 23.939], [7.309, 10.406, 23.509], [5.712, 8.881, 18.354], [9.923, 8.494, 20.346], [0.59, 3.407, 22.122], [2.062, 10.402, 23.518], [6.162, 8.652, 23.932], [0.591, 10.404, 22.135], [5.689, 3.344, 19.812], [2.394, 8.667, 17.148], [6.156, 5.155, 23.93], [9.765, 1.646, 20.194], [8.598, 5.163, 23.872], [8.986, 3.551, 19.611], [2.709, 2.961, 15.104], [4.571, 2.615, 14.535], [7.331, 2.124, 19.645], [2.061, 6.898, 23.512], [3.758, 6.831, 19.742], [4.636, 5.091, 20.384], [4.721, 1.656, 22.411], [2.087, 1.577, 19.43], [6.159, 1.662, 23.934], [8.994, 6.926, 18.42], [7.503, 5.664, 16.194], [4.729, 8.65, 22.408], [3.254, 10.494, 19.833], [5.836, 10.406, 22.124], [8.989, 9.758, 15.213], [2.061, 3.403, 23.51], [5.843, 6.901, 22.11], [8.506, 3.57, 17.546], [2.124, 8.48, 19.43], [1.756, 6.227, 14.677], [2.134, 5.593, 19.374], [9.98, 5.212, 15.691], [3.812, 7.275, 17.735], [9.21, 7.473, 16.237], [7.978, 3.353, 15.045], [4.314, 0.417, 13.605], [2.061, 6.076, 11.86], [5.709, 8.889, 13.785], [1.373, 10.362, 17.193], [6.729, 2.951, 13.222], [10.196, 1.663, 16.189], [5.197, 5.598, 16.734], [0.605, 0.007, 15.194], [7.929, 1.191, 16.366], [7.787, 9.446, 13.536], [6.753, 0.059, 18.093], [0.847, 7.321, 17.453], [6.761, 0.916, 14.009]]}, "structure_after_r2SCAN": {"cell_angstrom": [10.5, 10.5, 29.0], "elements": "Si Si Si O Si O Si O O O O Si Si Si Si O O Si O Si Si O O Si O Si O O Si O O Si O Si O Si Si O Si Si Si O O O O O O O O Si O O O O Si O O O O O O O O O O O O O O O O O O Hf Hf O O O O O O O O O Hf O O O O O O O O Hf O O O Hf O Hf O O Hf O Hf Hf Hf O O O Hf O O Hf Hf O O Hf O O Hf Hf O O O Hf Hf O O Hf Hf O Hf O O O O Hf Hf O O Hf O O O La O O O La O La O O O La O La Lu La Lu O O O", "tags": "10111100011101110101110110100110100001000111000001010100100100000101011121111211211122212221211122121122112222222211222211212111121121211212122111111111111111111111", "positions_angstrom": [[3.038, 7.139, 11.005], [4.583, 10.281, 5.976], [5.748, 6.11, 10.904], [2.431, 1.147, 13.951], [8.675, 6.582, 11.892], [8.472, 3.95, 9.912], [7.96, 3.932, 8.362], [3.571, 0.845, 5.219], [2.392, 4.998, 7.481], [2.044, 3.967, 13.158], [5.941, 6.885, 9.51], [8.841, 4.46, 15.692], [2.43, 1.911, 5.736], [5.188, 8.195, 14.656], [4.654, 3.146, 10.347], [2.843, 0.421, 9.533], [4.439, 0.126, 7.579], [2.006, 4.385, 11.614], [9.932, 1.533, 7.235], [9.623, 3.851, 11.069], [9.709, 0.839, 11.064], [2.587, 8.732, 11.077], [4.771, 2.489, 8.757], [1.732, 9.909, 10.222], [5.593, 4.488, 10.638], [3.667, 1.329, 8.381], [4.493, 6.823, 11.631], [2.744, 3.464, 5.307], [8.448, 7.494, 6.533], [8.916, 7.514, 13.148], [4.013, 9.258, 15.05], [3.612, 7.319, 6.264], [3.169, 3.74, 10.672], [7.721, 10.218, 5.795], [0.664, 5.128, 5.615], [2.115, 6.365, 8.312], [6.062, 6.389, 8.002], [9.432, 2.352, 11.708], [2.249, 4.91, 5.856], [8.604, 1.15, 8.088], [9.87, 1.815, 5.631], [1.476, 8.473, 14.804], [0.814, 0.45, 11.087], [9.238, 7.252, 10.48], [9.361, 3.34, 5.294], [0.924, 1.578, 5.166], [7.606, 2.42, 7.904], [9.434, 7.773, 7.811], [8.337, 8.736, 5.493], [10.192, 7.655, 9.224], [4.711, 6.505, 7.142], [5.143, 2.025, 11.37], [7.852, 10.403, 7.408], [8.904, 10.238, 11.811], [9.651, 4.77, 6.037], [9.295, 4.494, 7.61], [0.676, 6.385, 9.009], [6.132, 10.405, 5.45], [3.072, 6.178, 5.207], [9.257, 5.05, 12.094], [4.128, 8.732, 5.677], [7.008, 7.414, 7.227], [8.808, 6.131, 5.703], [6.715, 4.896, 7.992], [2.352, 7.602, 7.273], [3.18, 6.602, 9.493], [8.712, 0.802, 5.052], [0.632, 8.998, 9.406], [2.51, 1.845, 7.363], [9.121, 0.925, 9.562], [7.068, 6.276, 11.783], [0.685, 4.003, 10.733], [8.839, 1.661, 23.384], [8.026, 6.783, 19.454], [0.683, 1.413, 17.708], [4.821, 8.735, 19.782], [6.385, 8.26, 15.812], [8.809, 3.412, 21.429], [4.235, 9.983, 17.596], [4.57, 6.716, 14.513], [1.155, 8.647, 23.457], [7.489, 8.774, 19.359], [6.209, 6.827, 18.403], [3.098, 4.757, 15.756], [4.964, 5.15, 21.914], [8.843, 8.654, 23.393], [8.806, 10.401, 21.437], [2.474, 2.411, 16.7], [6.084, 3.403, 21.617], [3.594, 1.654, 23.396], [8.812, 6.912, 21.428], [7.514, 4.739, 19.339], [0.839, 6.906, 21.628], [2.697, 3.567, 18.337], [4.805, 3.607, 17.771], [10.065, 5.375, 19.811], [3.595, 8.645, 23.384], [7.553, 6.903, 23.01], [4.932, 1.552, 19.808], [10.219, 5.158, 21.915], [0.678, 3.458, 18.244], [9.575, 0.132, 17.721], [7.548, 3.407, 23.01], [3.56, 6.883, 21.436], [0.693, 7.036, 18.9], [8.391, 0.136, 19.266], [10.219, 8.653, 21.927], [3.554, 10.406, 21.439], [3.555, 3.394, 21.43], [3.593, 5.141, 23.39], [10.22, 1.655, 21.922], [1.153, 1.656, 23.452], [1.15, 5.156, 23.448], [7.551, 10.405, 23.018], [5.95, 8.851, 17.864], [10.168, 8.476, 19.846], [0.832, 3.405, 21.631], [2.304, 10.401, 23.027], [6.404, 8.651, 23.441], [0.833, 10.403, 21.644], [5.982, 3.336, 19.347], [2.644, 8.688, 16.698], [6.398, 5.154, 23.439], [10.021, 1.646, 19.722], [8.84, 5.162, 23.38], [9.261, 3.557, 19.146], [2.908, 2.942, 14.842], [4.775, 2.722, 14.268], [7.61, 2.116, 19.098], [2.303, 6.897, 23.02], [3.987, 6.843, 19.275], [4.862, 5.08, 19.877], [4.963, 1.655, 21.92], [2.333, 1.589, 19.081], [6.401, 1.66, 23.443], [9.248, 6.904, 17.938], [7.729, 5.662, 15.702], [4.971, 8.649, 21.917], [3.56, 10.547, 19.356], [6.079, 10.404, 21.633], [9.172, 9.834, 14.899], [2.303, 3.401, 23.018], [6.085, 6.9, 21.619], [8.77, 3.621, 17.104], [2.372, 8.415, 18.935], [1.844, 6.172, 14.619], [2.379, 5.601, 18.911], [10.213, 5.236, 15.265], [4.114, 7.323, 17.264], [9.342, 7.544, 15.801], [8.263, 3.348, 14.626], [4.483, 0.394, 13.283], [2.029, 6.077, 11.747], [5.78, 8.824, 13.264], [1.604, 10.344, 16.801], [6.767, 3.036, 13.017], [10.475, 1.715, 15.816], [5.455, 5.537, 16.37], [0.792, 0.023, 14.799], [8.166, 1.262, 16.038], [7.829, 9.481, 13.348], [6.987, 0.032, 17.653], [1.13, 7.241, 16.921], [6.854, 0.916, 13.749]]}, "run_times": ["melt and quench of 2 cells with the learned potential PET-MAD, 64 runs (164 atoms): 2,238 to 6,788 s each on 4 vCPUs (AMD EPYC, Intel Xeon).", "r²SCAN relaxation, 128 runs (164 atoms): 142 to 1,430 s each on 16 vCPUs (AMD EPYC, Intel Xeon).", "HSE06 single point, 4 runs (164 atoms): 454 to 847 s each on 16 vCPUs (AMD EPYC, Intel Xeon)."]}